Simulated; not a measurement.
{"formula": "Fe4Al3Ge", "space_group": "P4/mmm", "property": "magnetocrystalline anisotropy and orbital moments", "method": {"name": "r²SCAN with spin–orbit coupling, in the projected form, by second variation, summed by tetrahedra", "program": "dft", "known_error": "On 20 ferromagnetic metals in our tests, given their measured structures and orders, it had the measured easy direction for 16 and the anisotropy constant within a factor of two for 10, but another order can reverse its sign. r²SCAN has no unique form for spins that can tilt. On 60 random magnets with small cells, in the DFT code but with smearing, older PAW data and coarser k-meshes, the spin–orbit part in its multicollinear form, which we trust less, differed from the projected form's by a median of 21%, and had the other sign for 6. In the projected form, second variation came within 10% of self-consistent runs for 56 of the 58 of those that had both."}, "notes": ["The anisotropy is for 0 K, and includes the dipolar energy. We haven't tested the orbital moments against measurements.", "The remaining notes are on the crystal's structure and ground state.", "r²SCAN puts the magnetic metals Cr, Fe and Co too low in energy beside many of their compounds, so one that has been made can seem unstable, most of all where that element is among its competing phases.", "r²SCAN can give a metal moments that are too large, or that the real one lacks, and can choose the wrong order."], "caution": "The crystal's structure or ground state is in some doubt; see the notes after the results.", "values": {"anisotropy_constant_MJ_per_m3": 1.43, "anisotropy_energy_meV_per_magnetic_atom": 0.22, "easy_axis": "a", "hard_axis": "b", "direction_is_clear_of_the_k_point_error": true, "orbital_moments_μB": {"spins along a": {"Fe1": 0.057, "Fe2": 0.067}, "spins along c": {"Fe1": 0.053, "Fe2": 0.053}}}, "structure": {"cell": {"a": 2.907, "c": 11.659}, "sites": [["Fe", "2g", 0, 0, 0.1275], ["Fe", "2g", 0, 0, 0.3824], ["Al", "1c", 0.5, 0.5, 0], ["Al", "2h", 0.5, 0.5, 0.2543], ["Ge", "1d", 0.5, 0.5, 0.5]], "relaxed_in": "r²SCAN", "starting_structure": "a calculated one from the Alexandria database"}, "ground_state": {"method": "r²SCAN", "program": "dft", "energy_above_hull_meV_per_atom": 127, "magnetic_order": "antiferromagnetic"}, "notes_on_the_results": {"notes": ["In the calculated order, spins are opposed in all of the Fe2–Fe2 pairs at 2.74 Å and in half of the Fe1–Fe1 pairs at 2.91 Å. An element's sites are numbered as they come in the structure. The real crystal's pattern can be another.", "Spin–orbit coupling is added to the collinear state by second variation. In r²SCAN the spin moments within atomic spheres are Fe1 ±2.19, Fe2 ±1.79 μB.", "The easiest direction is a. Spins along c cost 0.219 meV per magnetic atom more, and along b, the hardest, 0.302. The barrier between the first two is K = 1.43 MJ/m³, to within about 0.02 from the k-points and how they are summed. The order has less symmetry than the crystal, and this is for the domain whose spins are reversed by the shortest step along b and kept by that along a.", "In meV per magnetic atom, the energy along c less that along a is made of +0.191 from spin–orbit coupling in second variation with smearing, −0.002 from removing the smearing and +0.031 from the dipolar fields between the atoms (without a sample's shape). Half the change in each element's spin–orbit energy is Fe +0.188, Al +0.002, Ge −0.003. That splits what two elements cause together equally between them, and would add up to the first part if second order were exact.", "Orbital moments are means over a site's atoms, projected on orthogonalised (Löwdin) atomic orbitals, in second variation, and positive where parallel to the atom's spin.", "The dipolar part is summed over the spin density of the run without spin–orbit coupling. It leaves out each atom's field on itself, taking an atom to be all the points that lie nearest to it. With touching spheres as the atoms, it would be +0.028 meV per magnetic atom, in place of +0.031.", "In its projected form, r²SCAN sees the spin density only along the direction that is being tested, so a tilt of the spins away from that direction has no exchange field.", "The finest k-mesh has 1,600 points. The directions' energies are summed on it by tetrahedra, which have no smearing but converge more slowly with the k-mesh. The density, the spin and orbital moments and the elements' shares have a Gaussian smearing of 0.1 eV. The PAW data and the cutoff, of 561 eV, are the defaults of the DFT code.", "The remaining notes are on the crystal's structure and ground state.", "In its magnetic order, a distortion strains the crystal by up to 2.2%, which is averaged out in the structure that is given."]}, "run_times": {"this_property": ["r²SCAN single point (16 atoms, 200 k-points, spin-polarised): 48 s on 8 vCPUs (Intel Xeon).", "NumPy and SciPy, dipolar sum over the spin density: 7 s on 8 vCPUs (Intel Xeon).", "r²SCAN single point with force-theorem magnetic anisotropy, continued from the converged state (16 atoms, 200 k-points, 1,600-point k-mesh for the non-self-consistent bands, spin-polarised): 8.9 min on 8 vCPUs (Intel Xeon).", "Together these used 78 vCPU-minutes."]}}